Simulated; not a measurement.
{"formula": "Cs2RbO", "space_group": "C2/m", "property": "relaxed structure and formation energy", "method": {"name": "r²SCAN+rVV10", "program": "dft", "known_error": "On layered crystals in our tests, it missed measured formation enthalpies by 0.08 eV per atom and volumes by 1.9% on average. Its competing phases and elements may have used any of our builds. Put on one zero, their energies agreed within 0.13 meV per atom in nine of ten, but about one magnetic run in fifty ended in another state."}, "notes": ["The formation energy is relative to bcc Cs, bcc Rb and O₂ molecules.", "r²SCAN+rVV10 can give a metal moments that are too large, or that the real one lacks, and can choose the wrong order."], "caution": "Some of these results are doubtful; see the notes after them.", "values": {"formation_energy_eV_per_atom": -0.9, "cohesive_energy_eV_per_atom": 2.21, "band_gap_eV": 0.0, "states_at_fermi_level_per_eV_per_atom": 0.06, "unenhanced_sommerfeld_coefficient_mJ_per_K2_per_mol_of_atoms": 0.14, "density_g_per_cm3": 3.09, "volume_Å3_per_atom": 49.39, "magnetic_order": "antiferromagnetic", "kind_of_order_is_decided_in_this_method": true, "net_moment_μB_per_formula_unit": 0.0, "dimensions_of_bonding": 2, "is_polar": false, "nearest_neighbours_Å": {"Rb–O": 2.78, "Cs–O": 2.85}, "neighbours": {"Cs": "2 O at 2.85 and 2.86 Å (100° apart)", "Rb": "2 O at 2.78 Å (102° apart)", "O": "2 Rb at 2.78 Å and 4 Cs (2 at 2.85 and 2 at 2.86 Å) [ORb₂Cs₄ octahedron, angles 78 to 104°]"}, "shortest_distances_of_other_pairs_Å": {"Rb–Rb": 3.49, "Cs–Cs": 3.67, "Cs–Rb": 4.0}, "energy_above_hull_meV_per_atom": null}, "structure": {"cell": {"a": 7.611, "b": 12.961, "c": 8.665, "beta": 112.37}, "sites": [["Cs", "8j", 0.1102, 0.1961, 0.7936], ["Rb", "4i", 0.4794, 0, 0.1938], ["O", "4g", 0, 0.3327, 0]], "relaxed_in": "r²SCAN+rVV10", "before_relaxation": {"source": "a calculated one from the Open Quantum Materials Database", "space_group": "P-1", "cell": {"a": 7.53, "b": 7.531, "c": 8.158, "alpha": 98.79, "beta": 101.01, "gamma": 119.7}, "sites": [["Cs", "2i", 0.042, 0.425, 0.2872], ["Cs", "2i", 0.4189, 0.0498, 0.2884], ["Rb", "2i", 0.196, 0.1905, 0.7044], ["O", "2i", 0.1675, 0.8322, 0.5004]]}}, "notes_on_the_results": {"notes": ["A learned potential took the first steps in at least one of the crystal's relaxations, and DFT finished the one that gave this structure. No distortion of lower symmetry was looked for, except any that an order of spins or orbitals brings, so the crystal may be unstable against one.", "The energy above the hull has no value, since the competing phases weren't searched for spins that no one atom holds, which could lower them too. Nor were the elements, so the formation energy may be too low.", "The states at the Fermi level are averaged over about 0.1 eV. Its bands overlap so little that this average may be what gives it most of them, so they and the Sommerfeld coefficient are only rough.", "The crystal's relaxation began in space group P-1 with 8 atoms in the primitive cell, and ended within 0.03 Å of the higher symmetry of space group C2/m.", "The strongest bonds, judged by their lengths, form layers, and the shortest contact between those is Cs–Cs at 4.71 Å.", "The spin density's absolute value adds up to 0.49 μB per formula unit, and the moments within atomic spheres, without their signs, to 0.02. Before it's relaxed, this state lies 7.6 meV per atom below the one without spin. Another pattern of the spins is too close in energy to rank, so the pattern is in doubt, and with it the bands near the Fermi level. DFT often gives a crystal a spread spin that the real one lacks, so that spin, and any gap that it opens, may not be real.", "Any gap is under 0.05 eV, as the valence and conduction bands touch or nearly do. They are at most 0.02 eV apart.", "Its bands, in r²SCAN+rVV10, touch or overlap only slightly, and that functional can close a real gap."]}, "run_times": {"relaxation_and_ground_state": ["The learned potential PET-MAD, first guess at the structure, which DFT may not use (8 atoms): 15 s on 4 vCPUs (AMD EPYC).", "r²SCAN+rVV10 single point, 2 runs (8 atoms, 3×3×3 k-mesh, spin-polarised): 25 to 40 s each on 4 vCPUs (Intel Xeon).", "r²SCAN+rVV10 single point, 2 runs (8 atoms, 100 k-points, light settings): 8 s (spin-polarised) and 11 s on 16 vCPUs.", "r²SCAN+rVV10 relaxation, 5 runs (8 atoms): from 10 s (48 k-points, 7 steps) to 73 s (245 k-points, 7 steps) on 16 vCPUs, summing to 2.2 min.", "r²SCAN+rVV10 single point, 28 runs: from 45 s (8 atoms, 4×4×4 k-mesh, spin-polarised, light settings) to 16 min (8 atoms, 245 k-points, spin-polarised) on 4 vCPUs (Intel Xeon), summing to 71 min.", "r²SCAN+rVV10 single point, 2 runs (16 atoms, 168 k-points, spin-polarised): 1.9 to 9.5 min each on 16 vCPUs (Intel Xeon).", "r²SCAN+rVV10 single point (8 atoms, 336 k-points, spin-polarised): 37 min on 4 vCPUs (Intel Xeon).", "r²SCAN+rVV10 single point (8 atoms, 336 k-points, spin-polarised): 12 min on 16 vCPUs (Intel Xeon).", "r²SCAN+rVV10 relaxation (8 atoms, 336 k-points, spin-polarised, 9 steps): 5.2 min on 16 vCPUs (Intel Xeon).", "r²SCAN+rVV10 single point with band energies, 3 runs (8 atoms, 336 k-points, spin-polarised): from 77 s (bands at 59 k-points) to 13 min (bands at 30 k-points) on 16 vCPUs (Intel Xeon), summing to 16 min.", "Together these used 20 vCPU-hours."]}}